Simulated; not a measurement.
{"formula": "YCu3O4", "space_group": "Pm-3n", "property": "relaxed structure and formation energy", "method": {"name": "r²SCAN", "program": "dft", "known_error": "On oxides and halides in our tests, it missed measured formation enthalpies by 0.07 eV per atom and volumes by 1% on average. Its competing phases and elements may have used any of our builds. Put on one zero, their energies agreed within 0.13 meV per atom in nine of ten, but about one magnetic run in fifty ended in another state."}, "notes": ["A learned potential took the relaxation's first steps, and DFT finished it. No distortion of lower symmetry was looked for, except any that an order of spins or orbitals brings, so the crystal may be unstable against one.", "The hull is built from a list of measured and predicted phases of these elements, in the same method. Most of those were relaxed by a learned potential and then loosely by DFT, which in a few left the potential's cell as it was.", "In our tests the cohesive energies of 22 transition metals missed by 0.4 eV per atom on average, and a compound carries its elements' errors in proportion.", "The states at the Fermi level are averaged over about 0.1 eV.", "The formation energy is relative to hcp Y (ferromagnetic in r²SCAN, unlike the real metal; the moments lower that metal by about 40 meV per Y atom), fcc Cu and O₂ molecules.", "Our list of phases has no other structure of this formula, so none was compared.", "r²SCAN binds monovalent Cu in oxides too weakly against divalent Cu and the metal, by about 0.1 eV for each Cu atom in our test against measurement. So it makes Cu₂O unstable against CuO and Cu, though the real one is stable.", "Without a U, r²SCAN can turn an insulating oxide or halide with moments into a metal.", "r²SCAN can give a metal moments that are too large, or that the real one lacks, and can choose the wrong order."], "caution": "Some of these results are doubtful; see the notes after them.", "structure": {"cell": {"a": 5.595}, "sites": [["Y", "2a", 0, 0, 0], ["Cu", "6c", 0.25, 0, 0.5], ["O", "8e", 0.25, 0.25, 0.25]], "relaxed_in": "r²SCAN", "before_relaxation": {"source": "a calculated one from the Alexandria database", "space_group": "Pm-3n", "cell": {"a": 5.648}, "sites": [["Y", "2a", 0, 0, 0], ["Cu", "6c", 0.25, 0, 0.5], ["O", "8e", 0.25, 0.25, 0.25]]}}, "values": {"formation_energy_eV_per_atom": -1.623, "energy_above_hull_meV_per_atom": 69, "cohesive_energy_eV_per_atom": 5.02, "band_gap_eV": 0.0, "states_at_fermi_level_per_eV_per_atom": 0.35, "unenhanced_sommerfeld_coefficient_mJ_per_K2_per_mol_of_atoms": 0.81, "density_g_per_cm3": 6.51, "volume_Å3_per_atom": 10.95, "magnetic_order": "antiferromagnetic", "kind_of_order_is_decided_in_this_method": true, "net_moment_μB_per_formula_unit": 0.0, "dimensions_of_bonding": 3, "is_polar": false, "nearest_neighbours_Å": {"Cu–O": 1.98, "Y–O": 2.42}, "neighbours": {"Y": "8 O at 2.42 Å [YO₈ cube]", "Cu": "4 O at 1.98 Å and 2 Cu at 2.80 Å [CuO₄ square]", "O": "3 Cu at 1.98 Å and 2 Y at 2.42 Å"}, "shortest_distances_of_other_pairs_Å": {"Y–Cu": 3.13}, "lowest_mixture_of_other_formulas": [{"formula": "CuO", "space_group": "C2/c", "share_of_atoms": 0.625, "formation_energy_eV_per_atom": -0.771, "structure_is_from": "the Materials Project"}, {"formula": "Y2O3", "space_group": "Ia-3", "share_of_atoms": 0.312, "formation_energy_eV_per_atom": -3.871, "structure_is_from": "the Materials Project"}, {"formula": "Cu", "share_of_atoms": 0.062}], "energy_above_that_mixture_meV_per_atom": 69}, "notes_on_the_results": {"notes": ["Through its 8 O, Y shares edges with 12 Cu, and corners with 8 Y. Through its 4 O, Cu shares edges with 4 Y, and corners with 8 Cu (Cu–O–Cu 120°).", "The relaxed crystal is itself among the listed phases, one from Alexandria.", "In its magnetic order, a distortion shifts atoms by up to 0.02 Å, which is averaged out in the structure that is given."]}, "run_times": {"relaxation_and_ground_state": ["The learned potential PET-MAD, first guess at the structure, which DFT may not use (16 atoms): 19 s on 4 vCPUs (AMD EPYC).", "r²SCAN single point, 18 runs: from 6 s (16 atoms, 256 k-points, light settings) to 7.4 min (32 atoms, 432 k-points, spin-polarised) on 4 vCPUs, summing to 18 min.", "r²SCAN single point (32 atoms, 432 k-points, spin-polarised): 44 s on 16 vCPUs (AMD EPYC).", "r²SCAN relaxation, 2 runs (16 atoms, 256 k-points, spin-polarised, 4 steps): 37 to 50 s each on 4 vCPUs (Intel Xeon).", "r²SCAN relaxation (32 atoms, 175 k-points, spin-polarised, 5 steps): 6 s on one H100 GPU.", "r²SCAN relaxation (32 atoms, 432 k-points, spin-polarised, 5 steps): 68 s on 16 vCPUs (AMD EPYC).", "r²SCAN single point with band energies (32 atoms, 432 k-points, bands at 135 k-points, spin-polarised): 2.6 min on 16 vCPUs (Intel Xeon).", "Together these used 2.5 vCPU-hours and 6 s of an H100."]}}